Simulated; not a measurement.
{"formula": "Tl4PaNp3O12", "space_group": "R-3", "property": "orbital make-up of the electronic states", "method": {"name": "r²SCAN+U (U = 1 eV on Np), with Löwdin's projections of the states", "program": "dft", "known_error": "We haven't tested it with a U on an f shell, and without a U another choice of orbitals often changes a share by 10 to 60% of itself, and typically moves a centre by 0.1 eV, or by 0.3 for an early metal's d and 0.7 for a metal's p."}, "notes": ["The DFT code projects the states on free atoms' orbitals, made orthogonal by Löwdin's method, and our own script averages over energy, so counts and shares are approximate.", "A shell's centre is the mean energy of the middle 80% of its filled states, over all its element's atoms, and its marks are the means around their 10% and 90% points. Its count includes its share of the bonds, so a formally empty shell has one too.", "What a shell has below the lowest energy that is counted, as in the 2s bands of N, O and F, is left out, so its count can be short.", "Energies are from the valence-band top, and states are counted down to −12 eV, or −17 for Tl 6s. A shell may have gaps between its marks, so its centre is a mean and needn't be a level. Weight in a distant band can pull a mark far out, and the centre too.", "The U lowers the filled states of the shell that it acts on and raises the empty ones, so these figures depend on its size.", "In reality the 5f states of Pa and Np are much changed by spin–orbit coupling and by correlation, which are left out, so their figures are only a rough guide.", "The shares of the highest filled and the lowest empty state are means over any states that are degenerate with them. Those within 0.3 eV can differ, since a flatter band nearby can outweigh that state.", "The rest of the states lies in shells that aren't named, such as most elements' outer s, or in no orbital, as between the atoms. Most metals' empty p shells aren't projected on, so their neighbours' counts and shares take in part of that weight.", "The d shells of Pa and Np are wide enough to take in part of the neighbours' states, so their weight in the filled states can be too high.", "These states are calculated without spin–orbit coupling, which would split Tl 6p.", "The remaining notes are on the crystal's structure and ground state.", "The crystal's structure is within 0.1 Å of space group Im-3.", "Few compounds of Pa have been made, so a missing competing phase is likelier than usual.", "The ground state's moments on neptunium are the spins alone, without the orbital moments that spin–orbit coupling brings. The real moments on neptunium, and their order, may be quite different, or they may vanish.", "With spin–orbit coupling a gap in r²SCAN+U is usually too narrow, so it needn't be nearer the real one than the gap without.", "r²SCAN+U can choose the wrong magnetic order, or give one to a crystal that really has none."], "caution": "The crystal's structure or ground state is in some doubt; see the notes after the results.", "values": {"filled_shells": {"Tl 6s": {"electrons_per_atom": 1.8, "centre_eV": -3.41, "lower_mark_eV": -5.6, "upper_mark_eV": -1.1}, "Tl 6p": {"electrons_per_atom": 0.5, "centre_eV": -3.27, "lower_mark_eV": -4.8, "upper_mark_eV": -1.6}, "Pa 6d": {"electrons_per_atom": 1.7, "centre_eV": -4.06, "lower_mark_eV": -5.6, "upper_mark_eV": -2.4}, "Pa 5f": {"electrons_per_atom": 1.5, "centre_eV": -2.47, "lower_mark_eV": -3.8, "upper_mark_eV": -1.3}, "Np 6d": {"electrons_per_atom": 1.6, "centre_eV": -4.2, "lower_mark_eV": -5.6, "upper_mark_eV": -2.5}, "Np 5f": {"electrons_per_atom": 3.6, "centre_eV": -1.64, "lower_mark_eV": -3.5, "upper_mark_eV": -0.2}, "O 2p": {"electrons_per_atom": 4.6, "centre_eV": -2.82, "lower_mark_eV": -4.7, "upper_mark_eV": -1.4}}, "shares_within_0.3_eV_of_the_valence_band_top_percent": {"Np 5f": 69, "O 2p": 25, "Pa 5f": 2, "Tl 6p": 1, "Np 6d": 1, "Tl 6s": 1, "the rest": 2}, "shares_within_0.3_eV_of_the_conduction_band_bottom_percent": {"Np 5f": 86, "O 2p": 8, "Pa 5f": 2, "Tl 6p": 2, "Np 6d": 1, "the rest": 1}, "shares_of_the_highest_filled_state_percent": {"Np 5f": 62, "O 2p": 32, "Pa 5f": 2, "Tl 6s": 1, "the rest": 3}, "shares_of_the_lowest_empty_state_percent": {"Np 5f": 87, "Tl 6p": 5, "Pa 5f": 4, "O 2p": 3, "the rest": 1}, "other_spins_edge_below_the_valence_band_top_eV": 0.66, "other_spins_edge_above_the_conduction_band_bottom_eV": 0.49, "top_and_bottom_have_opposite_spins": false}, "structure": {"cell": {"a": 12.294, "c": 7.557}, "sites": [["Tl", "3a", 0, 0, 0], ["Tl", "9e", 0.5, 0, 0], ["Pa", "3b", 0, 0, 0.5], ["Np", "9d", 0.5, 0, 0.5], ["O", "18f", 0.0133, 0.257, 0.9878], ["O", "18f", 0.0822, 0.9145, 0.6663]], "relaxed_in": "r²SCAN+U (U = 1 eV on Np)", "starting_structure": "a calculated one from the Alexandria database"}, "ground_state": {"method": "r²SCAN+U", "program": "dft", "energy_above_hull_meV_per_atom": 31, "magnetic_order": "ferromagnetic"}, "notes_on_the_results": {"notes": ["The remaining notes are on the crystal's structure and ground state.", "The crystal's relaxation began in space group Im-3m with 20 atoms in the primitive cell, and didn't keep that symmetry.", "The electrons with a U may settle in several states, and this is the lowest that a search found in this cell. An order of f orbitals can distort a crystal far more here than it really does."]}, "run_times": {"this_property": ["r²SCAN+U single point with density of states (20 atoms, 4×4×4 k-mesh, 9×9×9 k-mesh for the density of states, spin-polarised): 2.1 min on 16 vCPUs (Intel Xeon)."]}}